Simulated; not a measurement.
{"formula": "MnPa2SeS4", "space_group": "C2/m", "property": "Bader charges", "method": {"name": "r²SCAN, with Bader's analysis of the density", "program": "our DFT code", "known_error": "In our tests on over 100 crystals, our DFT code's and VASP's mean charges of an element differed by 0.01 e in the median, and by about 0.3 e at most, in perchlorates, where our DFT code's match a calculation with all the electrons."}, "notes": ["Sites are numbered by element in the order of the structure's list, and are given only where an element's atoms differ by 0.05 e or more.", "A Bader charge is not an oxidation state: in a salt it's usually smaller, and in an alloy it also counts how the atoms share the space.", "Our own script averages the atoms' charges, and gives any maximum of the density on a bond between two like atoms of a non-metal or metalloid to those atoms.", "Electrons between the atoms, as in an electride, count as an atom's unless the density has a maximum there.", "The values leave out spin–orbit coupling.", "The remaining notes are on the crystal's structure and ground state.", "Few compounds of Pa have been made, so a missing competing phase is likelier than usual.", "A partly filled 5f shell has several states in r²SCAN, and a calculation can end in one that is up to 0.1 eV per atom above the lowest, with another gap and another ranking of the magnetic orders.", "r²SCAN puts the filled 5f levels of protactinium too high and the empty ones too low, which can close a gap.", "r²SCAN can give a metal moments that are too large, or that the real one lacks, and can choose the wrong order."], "caution": "The crystal's structure or ground state is in some doubt; see the notes after the results.", "values": {"mean_charges_e": {"Mn": 1.27, "Pa": 2.16, "Se": -1.01, "S": -1.15}, "charges_of_unlike_sites_e": {"S1": -1.12, "S2": -1.18}, "mean_basin_volumes_Å3": {"Mn": 11.7, "Pa": 19.1, "Se": 25.4, "S": 23.4}}, "structure": {"cell": {"a": 12.249, "b": 3.787, "c": 7.877, "beta": 112.26}, "sites": [["Mn", "2a", 0, 0, 0], ["Pa", "4i", 0.1798, 0, 0.7044], ["Se", "2d", 0, 0.5, 0.5], ["S", "4i", 0.1652, 0, 0.3174], ["S", "4i", 0.3711, 0, 0.0596]], "relaxed_in": "r²SCAN", "starting_structure": "a calculated one from the Alexandria database"}, "ground_state": {"method": "r²SCAN", "program": "our DFT code", "energy_above_hull_meV_per_atom": 37, "magnetic_order": "antiferromagnetic"}, "notes_on_the_results": {"notes": ["The remaining notes are on the crystal's structure and ground state.", "The ground state's moments on protactinium are the spins alone, without the orbital moments that spin–orbit coupling brings. The real moments on protactinium, and their order, may be quite different, or they may vanish.", "The ground state's bands, in r²SCAN, touch or overlap only slightly, and that functional can close a real gap.", "Spin–orbit coupling takes the ground state's density of states at the Fermi level from 0.09 to 0.14 per eV per atom."]}, "run_times": {"this_property": ["Our DFT code, r²SCAN single point with Bader charges (16 atoms, 320 k-points, spin-polarised): 2.2 min on 16 vCPUs (Intel Xeon)."]}}